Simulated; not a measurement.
{"formula": "Mg2ZnO3", "space_group": "Cmc2_1", "property": "elastic stiffness", "method": {"name": "r²SCAN, from the stresses under strains of about 1% with the atoms relaxed, at 0 K", "program": "dft", "known_error": "In our tests of r²SCAN on semiconductors and insulators without moments, the bulk modulus was typically 6% from the measured one (167 crystals), and the shear modulus 4%, mostly too high (57)."}, "notes": ["The constants are the independent ones, in Voigt's notation, with x along a and y in the plane of a and b.", "The first three moduli are a polycrystal's, as Hill's means of Reuss's and Voigt's bounds, and they give the sound speeds and the Debye temperature. The hydrostatic bulk modulus is a single crystal's, in the limit of zero pressure. The minimum conductivity is Cahill's estimate of what vibrations alone would carry in the same solid fully disordered, at high temperature, and isn't the crystal's.", "An elastically stable crystal can still have unstable vibrations.", "The remaining notes are on the crystal's structure and ground state.", "The gap in r²SCAN is typically 20 to 30% too narrow, by our tests."], "caution": "The crystal's structure or ground state is in some doubt; see the notes after the results.", "structure": {"cell": {"a": 9.781, "b": 5.645, "c": 5.131}, "sites": [["Mg", "8b", 0.1663, 0.168, 0], ["Zn", "4a", 0, 0.3324, 0.4979], ["O", "4a", 0, 0.3329, 0.8865], ["O", "8b", 0.1677, 0.1648, 0.3856]], "relaxed_in": "r²SCAN", "starting_structure": "a calculated one from the Alexandria database"}, "values": {"bulk_modulus_GPa": 132, "shear_modulus_GPa": 47.4, "young_modulus_GPa": 127, "poisson_ratio": 0.34, "elastically_stable": true, "elastic_constants_GPa": {"C11": 204, "C12": 111, "C13": 99.8, "C22": 203, "C23": 99.9, "C33": 172, "C44": 52.0, "C55": 50.4, "C66": 46.2}, "density_g_per_cm3": 3.8, "hydrostatic_bulk_modulus_GPa": 132, "bulk_modulus_bounds_GPa": [132, 133], "shear_modulus_bounds_GPa": [47.3, 47.6], "universal_anisotropy_index": 0.05, "bulk_over_shear_modulus": 2.79, "young_moduli_along_x_y_z_GPa": [127, 126, 108], "linear_compressibilities_along_x_y_z_per_TPa": [2.11, 2.11, 3.37], "longitudinal_sound_speed_km_per_s": 7.18, "transverse_sound_speed_km_per_s": 3.53, "mean_sound_speed_km_per_s": 3.97, "debye_temperature_K": 519, "minimum_lattice_thermal_conductivity_W_per_m_K": 1.5}, "ground_state": {"method": "r²SCAN", "program": "dft", "energy_above_hull_meV_per_atom": 72, "magnetic_order": "none"}, "notes_on_the_results": {"notes": ["The remaining notes are on the crystal's structure and ground state.", "Another structure of this formula, one from the Materials Project in space group P-3m1, lies 38 meV per atom below the crystal."]}, "run_times": {"this_property": ["r²SCAN relaxation in a fixed cell for the elastic constants, 6 runs (12 atoms, 120 k-points, 4 steps): 11 to 13 s each on 16 vCPUs (AMD EPYC), summing to 72 s."]}}